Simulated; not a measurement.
{"formula": "Sr3V2O8", "space_group": "R-3m", "property": "core-level binding energy in X-ray photoemission", "of": {"line": "O 1s"}, "method": {"name": "HSE06 without the valence electrons' spin–orbit coupling, with a core electron taken out of one atom in a supercell of 52 atoms, and the valence electrons relaxed (ΔSCF)", "program": "dft", "known_error": "In our tests without moments, this calculation in HSE06 missed 25 measured lines of B to Ti by 0.45 eV on average, mostly on the low side."}, "notes": ["The hole leaves the supercell charged. The DFT code adds 0.64 eV for its periodic images, with the electrons' permittivity of 3.6 that it gives in r²SCAN.", "Counted from the valence band's top, an energy tells as much of that top as of the atom's charge, and a spectrum that is counted from the Fermi level would lie higher.", "The sites of O are numbered as the structure lists them, and a value without a site is the mean over its atoms.", "The energies are the calculation's own, with no measured line to set their scale. In the supercell, the DFT code's search for a lower state of the electrons was off. Satellites, vibrations and surfaces are left out.", "The remaining notes are on the crystal's structure and ground state.", "In our tests on thirteen oxides of pentavalent V, the gap in r²SCAN was from 13% narrower than the measured one to 30% wider, and more often wider."], "values": {"binding_energy_from_the_valence_band_top_eV": 526.32, "binding_energy_from_the_valence_band_top_by_site_eV": {"O1": 526.22, "O2": 526.35}, "counted_from": "the valence band's top"}, "structure": {"cell": {"a": 5.609, "c": 20.12}, "sites": [["Sr", "3a", 0, 0, 0], ["Sr", "6c", 0, 0, 0.202], ["V", "6c", 0, 0, 0.4061], ["O", "6c", 0, 0, 0.3219], ["O", "18h", 0.1659, 0.8341, 0.5652]], "relaxed_in": "r²SCAN", "starting_structure": "a measured one from the Crystallography Open Database"}, "ground_state": {"method": "r²SCAN", "program": "dft", "energy_above_hull_meV_per_atom": 0, "magnetic_order": "none"}, "notes_on_the_results": {"notes": ["The same calculation in plain r²SCAN gives a mean of 527.70 eV. Part of that difference is the core's own, and alike in all of the element's crystals."]}, "run_times": {"this_property": ["HSE06 single point (13 atoms, 36 k-points): 12 s on 16 vCPUs (AMD EPYC).", "r²SCAN DFPT permittivity and Born charges with their ground state (13 atoms, 4×4×4 k-mesh, 4×4×4 k-mesh for the density and further k-points of its own for the field's response): 6 s on 16 vCPUs (AMD EPYC).", "pydefect, image-charge correction: 2 s on 4 vCPUs (AMD EPYC).", "HSE06 ΔSCF core-level binding energy from a ground state and a spin-polarised core-hole run, 2 runs (52 atoms, 9 k-points): 8.5 to 16 min each on 16 vCPUs (AMD EPYC).", "r²SCAN single point (13 atoms, 36 k-points): 7 s on 4 vCPUs (AMD EPYC).", "r²SCAN ΔSCF core-level binding energy from a ground state and a spin-polarised core-hole run, 2 runs (52 atoms, 9 k-points): 40 to 41 s each on 16 vCPUs (AMD EPYC).", "Together these used 6.8 vCPU-hours."]}}